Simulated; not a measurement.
{"film": "amorphous In₂O₃", "defect": "one added O", "series": "Added O atoms in amorphous In₂O₃, from site to site", "method": "Plane-wave PAW DFT in our DFT code, at the one k-point (¼, ¼, ¼) and at the film's own fixed lattice. r²SCAN found the structures, with the middle of a smooth cutoff at 330 eV in the searches and then at 540 eV. HSE06, DD-PBE0 and HISS are single points at those structures, at 510 eV. DD-PBE0 has 1/ε∞ = 0.243 of exact exchange, by the film's calculated ε∞, and HISS is a double range-separated hybrid. An even number of electrons was relaxed without spin, and then tested for a lower magnetic state in r²SCAN, but in the hybrids only at a peroxide's saddles with a narrow gap. \"HSE06, relaxed\" is no single point, but has each structure converged again in HSE06. At each charge DFT relaxed starting structures about the site. Where a first round of those gave a form of the wanted sort, with an even number of electrons, a learned potential proposed more. The lowest form of that sort was taken, which needn't be the lowest in the cell. Where hops were searched, it then settled, step by step, into any lower minimum that it reaches with its charge kept, either over less than 0.2 eV or, if that minimum is no hop away, by a way no higher than its lowest hop. The film wasn't annealed about it. At −2 the added O is an oxide ion like the rest, and is taken to be the one that is left over when all O are matched to the perfect film's sites by the least movement. At 0 two O are bonded, as a peroxide. The first starts lay within about 3.5 Å of the chosen O, and were followed wherever they relaxed to. The charge −1, which has one hole within 4.2 Å of the added O, was searched from their forms. A single hole counts as trapped if two atoms have at least 0.45 of its spin in r²SCAN, by Hirshfeld's moments. r²SCAN tends to spread a hole, and to distort the film too little about it. It may find none where a hybrid would, and the hybrids' single points may bind one too weakly. That, or a missed form, would make the correlation energy U too low. So a hole was also relaxed in HSE06 directly, with the metals pushed back from one O near the defect, and the spin set there. It began from r²SCAN's lowest minimum, or from the form with no hole, and r²SCAN's starts may include its result. In \"HSE06, relaxed\", levels and comparisons between sites take the lower of the two forms, unless that hole went over 4.2 Å away. Where it's over 0.1 eV the lower, those comparisons leave out the other methods' values that involve this charge, as a film's means always do. They leave out those values in every method where HSE06's hole didn't stay at the defect, and r²SCAN's lies over 0.2 eV above one that spread or went elsewhere. A formation energy has the Fermi level at the same method's conduction edge, counts O from ½O₂ at rest, and has Kumagai and Oba's correction for a charge's images. A level (q/q′) is the Fermi level at which those charges' lowest forms tie. Unless they say otherwise, levels are counted from the same method's conduction edge in the perfect cell, with its atoms at rest, so a positive one is in the band. The valence edge is that cell's highest filled level, and a level under it means that the holes would rather be in the band. Two charges' forms may lie at different places, and what is calculated from both then includes the energy of that move. The edges are from a 2×2×2 mesh through Γ. Electrons that spread over more than a quarter of the atoms are the band's, and give no value. Atoms' charges and spins, lengths and harmonic wavenumbers are r²SCAN's, the last with all but the defect's own atoms held. A free energy adds the ideal gases, those atoms' modes and an O₂'s spin states, less the chosen O's three modes for each O of the film that those atoms include or replace, and no other change in the film's vibrations or edges. To see whether the glass itself had relaxed, each of r²SCAN's forms was undone and relaxed, which can miss a gain. A form one hop away wasn't, and may include one. It's the end of a hop that was recorded, and others may end lower. In, Ga and Zn count as bonded to O, F or N within 2.65, 2.35 and 2.5 Å, and to Cl within 0.35 more. Two anions are bonded within 2.1 Å, or 2.3 with Cl. A metal's count of O leaves out an added O₂. Its bond to O is broken or made if it passes that length by 0.15 Å on both sides. Coordinates are in Å from the middle of the defect's anions, or from the O that has most of a lone hole, as are a form's distances to the chosen site and to other forms. The film's change leaves out any atom that is added or taken out, with its bonds.", "film's_making": "The film is modelled by 7 cubic, periodic and stoichiometric cells of 180 atoms, with no surface and no hydrogen of their own. A learned potential cooled each from a melt, at 30 K/ps from 1,900 to 700 K, at no pressure. Most compositions were cooled more slowly, but those like this one then tend to crystallise. 5 more of this film's cells were dropped for beginning to crystallise. r²SCAN relaxed the cells to zero pressure, though a cube keeps a shear stress of about 1 GPa, and aged them: it put a vacancy (neutral, and +2) or a proton at each O, or a hydride beside each metal atom, relaxed, undid that and relaxed again, and kept any form that was over 0.04 eV lower with no O–O or metal–metal bond. A wider search can still find lower ones. A sputtered or ALD film isn't made so, and its structure may differ.", "known_errors": "At 30 sites of ten such defects in three compositions, r²SCAN's search was repeated with up to twice the starts and other random shakes. Of their 55 forms, 51 kept their energy within 0.05 eV. The other four differed by 0.3 to 0.5 eV (20 to 35% of r²SCAN's mean gap), two each way, so a search can miss a lower form. In cells four times as large, relaxed again in r²SCAN at the lower cutoff and with no new search, 55 formation energies moved by 0.13 eV, and 39 levels by 0.12 (root mean squares; both about 9% of that gap). Those of charged added O, of two holes and of two trapped electrons moved by up to 0.5. At the same structures, 16 r²SCAN levels differed in VASP by 0.04 eV, and 47 formation energies by 0.08 (root mean squares; 3 and 6% of that gap). From each method's conduction edge, 27 two-electron levels of added O, and of N, F or Cl in an O's place, lay on average 0.60 eV higher in r²SCAN than in the RPA with G₀W₀'s edge, and 0.42 higher in HSE06 (20 and 14% of G₀W₀'s gap). DD-PBE0's and HISS's differed from the RPA's by 2 and 4% of it (root mean squares).", "lab_check": "No energy or level of this defect in an amorphous film was compared with a measurement, so those and their trends with composition are unchecked. We found no sound measured energy of a peroxide of In, Ga or Zn. In crystals, the enthalpies of making Li₂O₂, SrO₂ and BaO₂ from their metals' oxides and O₂ were compared with measured ones, at 298 K and with r²SCAN's harmonic modes. HSE06's were too high by 0.29 eV for each added O (a root mean square; 49% of their size), which misses our bar of 0.2 eV, DD-PBE0's by 49%, HISS's by 41% and r²SCAN's by 27%. HSE06's changes between metals were off by 17% of the measured changes, within our bar of 50%. HSE06's gap of amorphous InGaZnO₄ is 21% under measured ones, and DD-PBE0's and HISS's are 8 to 9% over.", "cell": {"atoms": "In72 O108", "side_Å": 13.55, "film's_density_g/cm³": 6.77}, "site": "cell 2, site 152, an O that was chosen at random, apart from its cell's others, though its defect then led to a lower form of the cell", "cell's_gap_eV": {"r²SCAN": 1.08, "HSE06": 2.04, "DD-PBE0": 2.66, "HISS": 2.92, "HSE06, relaxed": 2.08}, "calculated_static_permittivity_in_the_correction": 15.9, "charges": [{"charge": "0", "starting_structures": "51", "it_is": "a peroxide ion", "bonds": ["O–O at 1.509 Å"], "its_anions": [{"atom": "O", "its_metals_(and_how_many_O_each_has)": "In at 2.16 Å (6 O), In at 2.22 Å (6 O)", "Bader_charge_e": -0.71}, {"atom": "O", "its_metals_(and_how_many_O_each_has)": "In at 2.11 Å (5 O), In at 2.33 Å (6 O), In at 2.53 Å (7 O)", "Bader_charge_e": -0.72}], "from_the_chosen_site_Å": 3.22, "film's_change": {"furthest_move": "O by 0.79 Å", "move_over_0.5_Å": "1 O", "bonds_broken": "1 In–O"}, "atoms_within_3.5_Å_xyz": "O -0.34 -0.66 -0.13; O 0.34 0.66 0.13; In -0.47 -0.45 2.01; In 1.02 1.29 -1.76; In 0.92 -2.30 -0.96; O 1.47 -0.75 -2.31; O -1.98 1.08 1.78; O 1.50 -1.07 2.33; In -0.81 2.79 0.89; O -1.24 -2.82 -1.42; O -1.80 -2.13 1.94; O -0.54 1.48 -3.04; O 0.99 2.71 1.87; O 0.69 3.25 -0.95", "its_own_atoms'_wavenumbers_cm⁻¹": [839, 458, 440, 284, 247, 182], "highest_filled_Kohn–Sham_level,_where_it's_over_the_valence_edge_and_lies_at_the_defect,_from_the_conduction_edge_eV": {"r²SCAN": -0.69, "HSE06": -1.75, "DD-PBE0": -2.37, "HISS": -2.76, "HSE06, relaxed": -1.59}, "formation_energy_eV": {"r²SCAN": 0.71, "HSE06": 0.83, "DD-PBE0": 0.83, "HISS": 0.67, "HSE06, relaxed": 0.81}, "to_add_for_a_free_energy_eV": {"against": "0.2 bar of O₂"}}, {"charge": "−1", "starting_structures": "15, of which 7 trapped their charge on other atoms", "its_anions": [{"atom": "O", "its_metals_(and_how_many_O_each_has)": "In at 2.15 Å (5 O), In at 2.23 Å (6 O), In at 2.47 Å (6 O)", "Bader_charge_e": -0.9, "spin": 0.66}], "atoms_with_at_least_0.1_of_the_hole's_spin": [{"atom": "O", "its_metals_(and_how_many_O_each_has)": "In at 2.15 Å (5 O), In at 2.23 Å (6 O), In at 2.47 Å (6 O)", "Bader_charge_e": -0.9, "spin": 0.66, "is_the_defect's_own_atom": true}, {"atom": "O", "its_metals_(and_how_many_O_each_has)": "In at 2.08 Å (6 O), In at 2.08 Å (5 O), In at 2.10 Å (4 O)", "Bader_charge_e": -1.2, "spin": 0.18, "from_the_first_Å": 2.46, "is_the_defect's_own_atom": false}], "from_the_chosen_site_Å": 10.0, "film's_change": {"furthest_move": "In by 0.53 Å", "move_over_0.5_Å": "1 In and 1 O"}, "atoms_within_3.5_Å_xyz": "O 0.00 0.00 0.00; In -1.49 -0.89 1.27; In 1.68 -1.28 0.74; O 1.21 -1.75 -1.23; In 1.40 1.80 -0.96; O 2.55 0.68 0.57; In -0.16 -0.87 -2.56; O -2.55 0.84 0.97; O 0.16 -2.38 1.67; O -2.07 -0.94 -1.85; O 0.13 2.95 0.28; O 0.82 0.90 -2.71; O -0.21 1.43 2.77; In 1.85 1.37 2.58", "formation_energy_eV": {"r²SCAN": 0.19, "HSE06": 0.46, "DD-PBE0": 0.18, "HISS": -0.1, "HSE06, relaxed": 0.41}, "of_which_the_images'_correction_in_r²SCAN_eV": 0.08, "the_hole_as_it_relaxed_in_HSE06_directly,_with_that_method's_lengths_and_spins": {"its_anions": [{"atom": "O", "its_metals_(and_how_many_O_each_has)": "In at 2.16 Å (5 O), In at 2.26 Å (6 O), In at 2.58 Å (6 O)", "spin": 0.79}], "atoms_with_at_least_0.1_of_the_hole's_spin": [{"atom": "O", "its_metals_(and_how_many_O_each_has)": "In at 2.16 Å (5 O), In at 2.26 Å (6 O), In at 2.58 Å (6 O)", "spin": 0.79, "is_the_defect's_own_atom": true}, {"atom": "O", "its_metals_(and_how_many_O_each_has)": "In at 2.06 Å (6 O), In at 2.08 Å (4 O), In at 2.08 Å (5 O)", "spin": 0.11, "from_the_first_Å": 2.5, "is_the_defect's_own_atom": false}], "from_the_chosen_site_Å": 10.06, "from_the_other_charges'_forms_Å": {"0": 9.5, "−2": 0.1}, "film's_change": {"furthest_move": "O by 0.46 Å"}, "formation_energy_eV": {"HSE06, relaxed": 0.41}}}, {"charge": "−2", "starting_structures": "40", "it_is": "an oxide ion", "its_anions": [{"atom": "O", "its_metals_(and_how_many_O_each_has)": "In at 2.09 Å (5 O), In at 2.18 Å (6 O), In at 2.29 Å (5 O), In at 2.41 Å (5 O)", "Bader_charge_e": -1.3}], "from_the_chosen_site_Å": 9.97, "film's_change": {"furthest_move": "In by 0.59 Å", "move_over_0.5_Å": "1 In and 1 O"}, "atoms_within_3.5_Å_xyz": "O 0.00 0.00 0.00; In -1.46 -0.79 1.27; In 1.62 -1.27 0.72; In 1.26 1.73 -0.80; In -0.08 -0.88 -2.24; O 1.49 -1.79 -1.26; O 2.53 0.70 0.67; O 0.76 0.94 -2.64; O 0.15 -2.38 1.71; O -2.10 -0.94 -1.85; O -2.63 0.89 1.02; O 0.05 3.04 0.34; O -0.27 1.48 2.83; In 1.79 1.37 2.63", "its_own_atoms'_wavenumbers_cm⁻¹": [522, 418, 303], "highest_filled_Kohn–Sham_level,_where_it's_over_the_valence_edge_and_lies_at_the_defect,_from_the_conduction_edge_eV": {"r²SCAN": -0.71, "HSE06": -1.64, "DD-PBE0": -2.27, "HISS": -2.56}, "formation_energy_eV": {"r²SCAN": -0.48, "HSE06": -0.53, "DD-PBE0": -1.09, "HISS": -1.55, "HSE06, relaxed": -0.6}, "of_which_the_images'_correction_in_r²SCAN_eV": 0.33, "to_add_for_a_free_energy_eV": {"against": "0.2 bar of O₂", "100 °C": 0.38}}], "between_the_charges'_forms_in_r²SCAN_Å": {"0 and −1": 9.5, "0 and −2": 9.5, "−1 and −2": 0.1}, "levels_from_the_conduction_edge_eV": {"(0/−2)": {"r²SCAN": -0.6, "HSE06": -0.68, "DD-PBE0": -0.96, "HISS": -1.11, "HSE06, relaxed": -0.71}, "(0/−1)": {"r²SCAN": -0.52, "HSE06": -0.37, "DD-PBE0": -0.65, "HISS": -0.78, "HSE06, relaxed": -0.4}, "(−1/−2)": {"r²SCAN": -0.67, "HSE06": -0.99, "DD-PBE0": -1.27, "HISS": -1.45, "HSE06, relaxed": -1.01}}, "those_levels_over_the_valence_edge_eV": {"(0/−2)": {"r²SCAN": 0.48, "HSE06": 1.36, "DD-PBE0": 1.7, "HISS": 1.81, "HSE06, relaxed": 1.37}, "(0/−1)": {"r²SCAN": 0.56, "HSE06": 1.67, "DD-PBE0": 2.0, "HISS": 2.15, "HSE06, relaxed": 1.67}, "(−1/−2)": {"r²SCAN": 0.41, "HSE06": 1.04, "DD-PBE0": 1.39, "HISS": 1.48, "HSE06, relaxed": 1.07}}, "correlation_energy_U,_the_second_electron's_level_less_the_first's_eV": {"r²SCAN": -0.15, "HSE06": -0.62, "DD-PBE0": -0.61, "HISS": -0.67, "HSE06, relaxed": -0.61}, "stablest_of_these_charges_at_the_conduction_edge,_before_any_hop": {"r²SCAN": "−2", "HSE06": "−2", "DD-PBE0": "−2", "HISS": "−2", "HSE06, relaxed": "−2"}, "those_methods_agree_on_it": true, "notes": ["Adding this defect and undoing it lowered the cell by 0.17 eV in r²SCAN, so the search began again from the lower cell, in which the chosen O may have moved, and all values are counted from that.", "At charge −2, a lower form was kept from the search before that. Its film's change may include the difference between the two cells."], "note_on_the_runs": "A run of rough relaxations has up to four, with the time of all and the steps of the longest.", "run_times": ["rough r²SCAN relaxations of a search, in our DFT code, 76 runs (180 to 181 atoms): 93 to 2,298 s each on 4 vCPUs (AMD EPYC, Intel Xeon).", "relaxations with a learned potential, and not DFT, 4 runs (181 atoms): 8 to 9 s each on one shared H100.", "r²SCAN relaxation and single point, in our DFT code, 6 runs (180 to 181 atoms): 180 to 1,079 s each on 8 vCPUs (AMD EPYC, Intel Xeon).", "single points in HSE06, DD-PBE0, HISS, with the search for lower states, in our DFT code, 5 runs (180 to 181 atoms): 41 to 133 s each on one H100.", "HSE06 relaxation and single point, in our DFT code, 7 runs (180 to 181 atoms): 21 to 60 s each on one H100.", "r²SCAN force constants by finite differences, in our DFT code, 3 runs (180 to 181 atoms): 290 to 1,018 s each on 8 vCPUs (AMD EPYC 9755, Intel Xeon).", "the molecule O₂ in each method, in our DFT code (2 atoms): 53 s on one H200.", "rough r²SCAN relaxations of a search, in our DFT code (180 atoms): 54 s on 8 vCPUs (AMD EPYC).", "single points in r²SCAN, HSE06, DD-PBE0, HISS, with the search for lower states, in our DFT code (180 atoms): 175 s on one H100.", "single points in HSE06, with the search for lower states, in our DFT code (180 atoms): 44 s on one H100."]}